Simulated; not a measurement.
{"formula": "CrPd3Cu2", "space_group": "Cmmm", "property": "Bader charges", "method": {"name": "r²SCAN, with Bader's analysis of the density", "program": "our DFT code", "known_error": "In our tests on over 100 crystals, our DFT code's and VASP's mean charges of an element differed by 0.01 e in the median, and by about 0.3 e at most, in perchlorates, where our DFT code's match a calculation with all the electrons."}, "notes": ["Sites are numbered by element in the order of the structure's list, and are given only where an element's atoms differ by 0.05 e or more.", "A Bader charge is not an oxidation state: in a salt it's usually smaller, and in an alloy it also counts how the atoms share the space.", "Our own script averages the atoms' charges, and gives any maximum of the density on a bond between two like atoms of a non-metal or metalloid to those atoms.", "Electrons between the atoms, as in an electride, count as an atom's unless the density has a maximum there.", "The remaining notes are on the crystal's structure and ground state.", "r²SCAN puts the magnetic metals Cr, Fe and Co too low in energy beside many of their compounds, so one that has been made can seem unstable, most of all where that element is among its competing phases.", "r²SCAN can give a metal moments that are too large, or that the real one lacks, and can choose the wrong order."], "structure": {"cell": {"a": 3.952, "b": 11.87, "c": 7.002}, "sites": [["Cr", "4i", 0, 0.1633, 0], ["Pd", "4k", 0, 0, 0.2563], ["Pd", "8n", 0, 0.3345, 0.2535], ["Cu", "2b", 0.5, 0, 0], ["Cu", "2c", 0.5, 0, 0.5], ["Cu", "4j", 0, 0.1691, 0.5]], "relaxed_in": "r²SCAN", "starting_structure": "a calculated one from the Alexandria database"}, "values": {"mean_charges_e": {"Cr": 0.94, "Pd": -0.44, "Cu": 0.19}, "charges_of_unlike_sites_e": {"Pd1": -0.4, "Pd2": -0.46, "Cu1": 0.11, "Cu2": 0.23, "Cu3": 0.22}, "mean_basin_volumes_Å3": {"Cr": 10.7, "Pd": 16.3, "Cu": 11.3}}, "ground_state": {"method": "r²SCAN", "program": "our DFT code", "energy_above_hull_meV_per_atom": 1, "magnetic_order": "antiferromagnetic"}, "run_times": {"this_property": ["Our DFT code, r²SCAN single point with Bader charges (24 atoms, 324 k-points, spin-polarised): 75 s on 16 vCPUs (AMD EPYC)."]}}